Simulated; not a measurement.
{"formula": "C16H14N2OS", "space_group": "P2_1", "property": "electric field gradients and quadrupole couplings", "method": {"name": "r²SCAN+rVV10", "program": "dft", "known_error": "In our tests on 74 crystals, 83 quadrupole couplings of various elements lay typically 10% from the measured ones, and within 25% four times in five, though small ones can be far off."}, "notes": ["The gradients are for atoms at rest. Vzz is the tensor's principal value of largest size. A coupling is the size of eQVzz/h, for the isotope's tabulated quadrupole moment Q (Stone, IAEA, INDC(NDS)-0833, 2021). A site's number counts its element's sites in the structure's order.", "Our tests had no ²H, and no ¹⁴N in a molecule. Where water or a CH₃, NH₃ or NH₄ group turns, a measured coupling is an average, and can be far smaller."], "caution": "The crystal's structure or ground state is in some doubt; see the notes after the results.", "structure": {"cell": {"a": 7.312, "b": 7.414, "c": 12.336, "beta": 95.22}, "sites": [["C", "2a", -0.007, 0, 0.2573], ["C", "2a", 0.0222, 0.0273, 0.7743], ["C", "2a", 0.0126, 0.8693, 0.4358], ["C", "2a", 0.0912, 0.9042, 0.3389], ["C", "2a", 0.1613, 0.4324, 0.5497], ["C", "2a", 0.165, 0.4854, 0.9667], ["C", "2a", 0.1864, 0.5626, 0.7316], ["C", "2a", 0.222, 0.0715, 0.7931], ["C", "2a", 0.2622, 0.5307, 0.6316], ["C", "2a", 0.2573, 0.6366, 0.9264], ["C", "2a", 0.2839, 0.6648, 0.8188], ["C", "2a", 0.3502, 0.964, 0.726], ["C", "2a", 0.3375, 0.7522, 0.0093], ["C", "2a", 0.4275, 0.798, 0.7903], ["C", "2a", 0.4316, 0.1893, 0.2666], ["C", "2a", 0.5072, 0.0824, 0.6941], ["H", "2a", 0.0571, 0.0339, 0.1843], ["H", "2a", 0.0668, 0.6056, 0.1749], ["H", "2a", 0.0872, 0.7936, 0.5007], ["H", "2a", 0.2198, 0.4064, 0.4736], ["H", "2a", 0.2311, 0.2161, 0.7753], ["H", "2a", 0.2291, 0.8584, 0.3286], ["H", "2a", 0.2609, 0.0647, 0.8811], ["H", "2a", 0.2699, 0.9178, 0.652], ["H", "2a", 0.3122, 0.2717, 0.2804], ["H", "2a", 0.3855, 0.0744, 0.216], ["H", "2a", 0.4528, 0.2034, 0.6523], ["H", "2a", 0.4051, 0.6249, 0.234], ["H", "2a", 0.4077, 0.5128, 0.3606], ["H", "2a", 0.5009, 0.8479, 0.8658], ["O", "2a", 0.0437, 0.4192, 0.2919], ["N", "2a", 0.1014, 0.3601, 1.0051], ["N", "2a", 0.3995, 0.846, 0.0782], ["S", "2a", 0.478, 0.6054, 0.6018]], "relaxed_in": "r²SCAN+rVV10", "starting_structure": "a measured one from the Crystallography Open Database"}, "values": {"sites": {"C1": {"Vzz_1e21_V_per_m2": 3.14, "asymmetry": 0.29}, "C2": {"Vzz_1e21_V_per_m2": 5.68, "asymmetry": 0.16}, "C3": {"Vzz_1e21_V_per_m2": 3.66, "asymmetry": 0.03}, "C4": {"Vzz_1e21_V_per_m2": 2.75, "asymmetry": 0.05}, "C5": {"Vzz_1e21_V_per_m2": 2.48, "asymmetry": 0.3}, "C6": {"Vzz_1e21_V_per_m2": -3.3, "asymmetry": 0.05}, "C7": {"Vzz_1e21_V_per_m2": 1.37, "asymmetry": 0.61}, "C8": {"Vzz_1e21_V_per_m2": 0.34, "asymmetry": 0.27}, "C9": {"Vzz_1e21_V_per_m2": -2.52, "asymmetry": 0.7}, "C10": {"Vzz_1e21_V_per_m2": 1.77, "asymmetry": 0.5}, "C11": {"Vzz_1e21_V_per_m2": 4.24, "asymmetry": 0.11}, "C12": {"Vzz_1e21_V_per_m2": -1.08, "asymmetry": 0.72}, "C13": {"Vzz_1e21_V_per_m2": -3.41, "asymmetry": 0.05}, "C14": {"Vzz_1e21_V_per_m2": -0.82, "asymmetry": 0.78}, "C15": {"Vzz_1e21_V_per_m2": 2.79, "asymmetry": 0.51}, "C16": {"Vzz_1e21_V_per_m2": 0.73, "asymmetry": 0.12}, "H1": {"Vzz_1e21_V_per_m2": 2.83, "asymmetry": 0.08, "isotope": "2H", "quadrupole_coupling_size_MHz": 0.196, "highest_NQR_line_MHz": 0.151}, "H2": {"Vzz_1e21_V_per_m2": 2.46, "asymmetry": 0.02, "isotope": "2H", "quadrupole_coupling_size_MHz": 0.17, "highest_NQR_line_MHz": 0.129}, "H3": {"Vzz_1e21_V_per_m2": 2.87, "asymmetry": 0.04, "isotope": "2H", "quadrupole_coupling_size_MHz": 0.198, "highest_NQR_line_MHz": 0.151}, "H4": {"Vzz_1e21_V_per_m2": 2.87, "asymmetry": 0.08, "isotope": "2H", "quadrupole_coupling_size_MHz": 0.198, "highest_NQR_line_MHz": 0.153}, "H5": {"Vzz_1e21_V_per_m2": 2.68, "asymmetry": 0.06, "isotope": "2H", "quadrupole_coupling_size_MHz": 0.185, "highest_NQR_line_MHz": 0.141}, "H6": {"Vzz_1e21_V_per_m2": 2.88, "asymmetry": 0.07, "isotope": "2H", "quadrupole_coupling_size_MHz": 0.199, "highest_NQR_line_MHz": 0.153}, "H7": {"Vzz_1e21_V_per_m2": 2.67, "asymmetry": 0.05, "isotope": "2H", "quadrupole_coupling_size_MHz": 0.184, "highest_NQR_line_MHz": 0.141}, "H8": {"Vzz_1e21_V_per_m2": 2.67, "asymmetry": 0.03, "isotope": "2H", "quadrupole_coupling_size_MHz": 0.185, "highest_NQR_line_MHz": 0.14}, "H9": {"Vzz_1e21_V_per_m2": 2.58, "asymmetry": 0.04, "isotope": "2H", "quadrupole_coupling_size_MHz": 0.179, "highest_NQR_line_MHz": 0.136}, "H10": {"Vzz_1e21_V_per_m2": 2.63, "asymmetry": 0.04, "isotope": "2H", "quadrupole_coupling_size_MHz": 0.182, "highest_NQR_line_MHz": 0.138}, "H11": {"Vzz_1e21_V_per_m2": 2.79, "asymmetry": 0.03, "isotope": "2H", "quadrupole_coupling_size_MHz": 0.193, "highest_NQR_line_MHz": 0.146}, "H12": {"Vzz_1e21_V_per_m2": 2.78, "asymmetry": 0.04, "isotope": "2H", "quadrupole_coupling_size_MHz": 0.192, "highest_NQR_line_MHz": 0.146}, "H13": {"Vzz_1e21_V_per_m2": 2.87, "asymmetry": 0.04, "isotope": "2H", "quadrupole_coupling_size_MHz": 0.199, "highest_NQR_line_MHz": 0.151}, "H14": {"Vzz_1e21_V_per_m2": 2.6, "asymmetry": 0.03, "isotope": "2H", "quadrupole_coupling_size_MHz": 0.18, "highest_NQR_line_MHz": 0.137}, "O": {"Vzz_1e21_V_per_m2": -18.0, "asymmetry": 0.39, "isotope": "17O", "quadrupole_coupling_size_MHz": 11.2, "highest_NQR_line_MHz": 3.26}, "N1": {"Vzz_1e21_V_per_m2": -7.9, "asymmetry": 0.25, "Vzz_axis": "towards a neighbouring C", "isotope": "14N", "quadrupole_coupling_size_MHz": 3.9, "highest_NQR_line_MHz": 3.17}, "N2": {"Vzz_1e21_V_per_m2": -7.88, "asymmetry": 0.29, "Vzz_axis": "towards a neighbouring C", "isotope": "14N", "quadrupole_coupling_size_MHz": 3.89, "highest_NQR_line_MHz": 3.2}, "S": {"Vzz_1e21_V_per_m2": -21.9, "asymmetry": 0.78, "isotope": "33S", "quadrupole_coupling_size_MHz": 36.8, "highest_NQR_line_MHz": 20.2}}}, "ground_state": {"method": "r²SCAN+rVV10", "program": "dft", "energy_above_hull_meV_per_atom": 255, "magnetic_order": "none"}, "notes_on_the_results": {"notes": ["By Löwdin's projections, N1's p orbital along the axis of Vzz holds 1.50 electrons, and the two across it 1.11 each on average; N2's p orbital along the axis of Vzz holds 1.49 electrons, and the two across it 1.11 each on average. These counts move charge from anions to cations, so they compare only between sites with like neighbours, and to about 0.03 electron. In our tests such counts followed large changes of a gradient, but not always those of about 10%.", "The remaining notes are on the crystal's structure and ground state.", "Its volume ends 8% smaller than in the measured structure from which it began. The calculation leaves out thermal and zero-point expansion.", "In our tests on crystals of molecules, so narrow a gap in r²SCAN+rVV10 was typically 25 to 40% narrower than HSE06's, which may itself be too narrow."]}, "run_times": {"this_property": ["r²SCAN+rVV10 single point with electric field gradients (68 atoms, 60 k-points): 31 s on 16 vCPUs (AMD EPYC).", "r²SCAN+rVV10 single point (68 atoms, 60 k-points): 56 s on 16 vCPUs (AMD EPYC).", "Together these used 23 vCPU-minutes."]}}